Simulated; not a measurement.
{"formula": "Co3Pd5", "space_group": "P4/mmm", "property": "electric field gradients and quadrupole couplings", "method": {"name": "r²SCAN", "program": "our DFT code", "known_error": "In our tests on 74 crystals, none a known magnet or with a U, 83 quadrupole couplings lay typically 10% from the measured ones, but small ones can be far off, and in four salts with nearly degenerate d orbitals Fe's Mössbauer splittings were mostly 1.6 to 3 times too large."}, "notes": ["The gradients are for atoms at rest. Vzz is the tensor's principal value of largest size. A coupling is the size of eQVzz/h, for the isotope's tabulated quadrupole moment Q (Stone, IAEA, INDC(NDS)-0833, 2021). A site's number counts its element's sites in the structure's order.", "The gradients are those of the magnetic state, whose order, uneven filling of the orbitals or slight distortion can give a site a gradient or an asymmetry that the structure's symmetry forbids. Where it makes a site's atoms differ, the largest is given. An NQR line leaves out the hyperfine field of that order, which would split it.", "The remaining notes are on the crystal's structure and ground state.", "r²SCAN puts the magnetic metals Cr, Fe and Co too low in energy beside many of their compounds, so one that has been made can seem unstable, most of all where that element is among its competing phases.", "r²SCAN can give a metal moments that are too large, or that the real one lacks, and can choose the wrong order."], "caution": "Some of these results are doubtful; see the notes after them.", "values": {"sites": {"Co1": {"Vzz_1e21_V_per_m2": -5.15, "asymmetry": 0.0, "Vzz_axis": "along c", "isotope": "59Co", "quadrupole_coupling_size_MHz": 52.3, "highest_NQR_line_MHz": 11.2}, "Co2": {"Vzz_1e21_V_per_m2": -5.0, "asymmetry": 0.0, "Vzz_axis": "along c", "isotope": "59Co", "quadrupole_coupling_size_MHz": 50.7, "highest_NQR_line_MHz": 10.9}, "Pd1": {"Vzz_1e21_V_per_m2": 1.94, "asymmetry": 0.0, "isotope": "105Pd", "quadrupole_coupling_size_MHz": 31.0, "highest_NQR_line_MHz": 9.29}, "Pd2": {"Vzz_1e21_V_per_m2": 2.54, "asymmetry": 0.0, "isotope": "105Pd", "quadrupole_coupling_size_MHz": 40.5, "highest_NQR_line_MHz": 12.1}, "Pd3": {"Vzz_1e21_V_per_m2": 2.92, "asymmetry": 0.0, "isotope": "105Pd", "quadrupole_coupling_size_MHz": 46.6, "highest_NQR_line_MHz": 14.0}}}, "structure": {"cell": {"a": 2.688, "c": 15.078}, "sites": [["Co", "1a", 0, 0, 0], ["Co", "2h", 0.5, 0.5, 0.377], ["Pd", "1b", 0, 0, 0.5], ["Pd", "2g", 0, 0, 0.2583], ["Pd", "2h", 0.5, 0.5, 0.1193]], "relaxed_in": "r²SCAN", "starting_structure": "a calculated one from the Alexandria database"}, "ground_state": {"method": "r²SCAN", "program": "our DFT code", "energy_above_hull_meV_per_atom": 23, "magnetic_order": "ferromagnetic"}, "notes_on_the_results": {"notes": ["By Löwdin's projections, Co1's d orbitals hold 7.59 electrons, and dxy + dx²−y² − (dxz + dyz)/2 − dz² is −0.13, with z along the axis of Vzz; Co2's d orbitals hold 7.61 electrons, and dxy + dx²−y² − (dxz + dyz)/2 − dz² is −0.13, with z along the axis of Vzz. These counts move charge from anions to cations, so they compare only between sites with like neighbours, and to about 0.03 electron. A positive imbalance makes Vzz more positive, but uneven p orbitals, which aren't counted, often outweigh it.", "The gradient at Pd1, Pd2 and Pd3 is what is left of large parts that cancel. In our repeats of gradients over 0.3 × 10²¹ V/m² that passed our other checks, our DFT code's and VASP's sizes differed by over a quarter at 3 of 36 sites of Pd and 12 of 55 of Pt.", "At Pd1, Pd2 and Pd3, a coarser mesh of k-points may change the gradient by up to a quarter, or by 0.04 × 10²¹ V/m² where it is small."]}, "run_times": {"this_property": ["Our DFT code, r²SCAN single point with electric field gradients, 2 runs (8 atoms, spin-polarised): 52 s (1,734 k-points) and 79 s (3,600 k-points) on 16 vCPUs (AMD EPYC).", "Our DFT code, r²SCAN single point (8 atoms, 784 k-points, spin-polarised): 1.8 min on 4 vCPUs (AMD EPYC).", "Together these used 42 vCPU-minutes."]}}